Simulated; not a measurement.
{"what": "Modifying a surface, as before an etch: added N, on bare Au(100)", "coverage": "16 N atoms in the cell, which is 11.9 per nm², or 1 for each (1×1) cell of the unreconstructed face", "series": "The coverage changes, through 1, 4, 8, 12, 16 and 24 in the cell.", "method": "Plane-wave PAW DFT in our DFT code, with a smooth cutoff centred on 570 eV, a Γ-centred 3×3 mesh, a dipole correction, and Gaussian smearing of 0.2 eV, extrapolated to zero. Slabs and gases were relaxed in r²SCAN+rVV10. RPBE and rev-vdW-DF2 are single points on the r²SCAN+rVV10 structures and lattice, and of those only rev-vdW-DF2 has dispersion. The cell keeps the untreated lattice, so a modified layer can be strained. Energies have no zero-point, thermal or spin–orbit terms, and none is a barrier. Each slab's energy had a search for lower electronic states, spin-polarised ones included. Each gas is the lowest of a few shapes, in each functional's own lowest spin, which needn't be the measured ground state.", "starting_surface": "Au₈₀, over 134.5 Å². The slab was cut from the bulk crystal, with 5 atomic layers. The lowest 2 are held at the bulk's places. It lacks any reconstruction that needs a larger cell or another number of atoms, which the real clean face can have.", "search": "Basin hopping with short anneals, on the learned potentials PET-MAD-XS and PET-MAD-S (1.6), which have no spin, tried 29,897 structures, with the added atoms on the surface, in its bonds and beneath it. From the lowest, 200 more were tried on another learned potential. In at least one round the lowest there didn't count, as part of its layer had come off or stood too high. The lowest structures on like materials, at a lower coverage (repeated at other sites) and with other added elements were also tried here, first on a learned potential. The surface's own atoms could move, but none was added or lost. A structure didn't count if a molecule had come off, if two like added atoms had bonded, if one lay among the held atoms, or if it stood over 6 Å above the starting top. DFT calculated 16 of them and relaxed 7, with PET-MAD-S choosing the optimiser's steps. DFT ranked them without spin, apart from the few that had a search for lower states, and then tried 15 of the others again with spin. The lowest in this cell needn't be the real surface's form, nor one that it can reach.", "known_errors": "This kind's check against measurements passed for structures, and missed for energies and levels. In r²SCAN+rVV10, 25 bond lengths of adatoms on metals, Si and Ge were off by a mean 1.3% (0.03 Å), and the commonest site was right in all 30 layers, though for I on Ni(100) the lowest structure was a rebuilt one, and not the measured overlayer. It overbound H, O, Cl and I on metals by a mean 12% of the bond to the free atom (0.41 eV in 14 cases, against a mark of 8%), and by 28% in the four with a halogen. On those 14, rev-vdW-DF2 erred by 12% and RPBE by 5%. They take the lowest calculated coverage, which can be below the measured one. In r²SCAN+rVV10, eight changes of a work function, ionisation energy or electron affinity were off by a mean 38% (0.51 eV, against a mark of 25%), and 11 of 12 measured signs were right. The largest error was 87% (2.6 eV), for O on diamond, where the search found a rebuilt layer that the real surface needn't have. Against nine measured enthalpies of reactions among main-group gases, the bare electronic energies were off by a mean 2% (0.16 eV) in r²SCAN+rVV10, 8% in RPBE, 5% in rev-vdW-DF2 and 2% in HSE06. Against four of tungsten's fluorides, which also lack spin–orbit coupling, r²SCAN+rVV10 overbound by a mean 7% (0.9 eV). Removal energies haven't been checked against measurements, and aren't etch rates. They can jump by several eV between coverages, with how well the hole heals. Of about 1,600 whose remaining atoms another calculation also reached, a fifth were over 10% lower with the rest in its lowest known form. RPBE's removal energies can be far below the others'. In one test each on Si, TiN and HfO₂, relaxing the slabs in RPBE at its own volume raised them by 1, 5 and 19% (up to 0.65 eV), which closed under a fifth of that difference. A second search, twice as hard and from another seed, ended over 0.05 eV a cell above or below the first in 3 of 78 plain overlayers, and in 33 of 76 rebuilt layers. Those 33 differed by a median 3% of the mean reaction energy (0.04 eV), and four by over 10%. On the same structures and one k-point, VASP differed from our DFT code by a mean 0.7% in both 173 reaction energies (0.01 eV) and 100 removal energies (0.03 eV). Lower structures can still have been missed. A rebuilt layer's shift of levels depends on the structure that its search ended in, which all the methods share. In 76 such layers a second search moved it by a mean 22% (0.24 eV) in r²SCAN+rVV10, and by up to 2 eV, with a change of sign. It moved 78 plain overlayers' shifts by a mean 4%, and seven of those by 0.05 to 0.5 eV.", "lowest_structure_in_r²SCAN+rVV10": "Back bonds broken in the cell: 68. Added atoms that lie beneath a neighbour: 8. Atoms other than H, N, O, S and halogens that lie over 1.2 Å from the starting places that they best match: 16 Au (up to 2.9 Å; 8 lifted by over 1.5 Å, and at most 2.3). With so many moved, another matching of the atoms could give far fewer broken and new bonds. New bonds among the surface's own atoms: 4 Au–Au.", "reaction_energies_eV (negative is downhill)": [{"reaction": "1/2 N₂(g) → N(surface)", "mean_from_the_starting_surface": {"r²SCAN+rVV10": 2.19, "RPBE": 2.56, "rev-vdW-DF2": 2.19}, "methods_on_its_sign": "they agree", "mean_from_12_to_16_in_the_cell": {"r²SCAN+rVV10": 2.09, "RPBE": 2.35, "rev-vdW-DF2": 2.13}}, {"reaction": "N(g) → N(surface)", "mean_from_the_starting_surface": {"r²SCAN+rVV10": -2.61, "RPBE": -2.5, "rev-vdW-DF2": -2.96}, "methods_on_its_sign": "they agree"}, {"reaction": "NH₃(g) → N(surface) + 3/2 H₂(g)", "mean_from_the_starting_surface": {"r²SCAN+rVV10": 3.18, "RPBE": 3.36, "rev-vdW-DF2": 3.03}, "methods_on_its_sign": "they agree"}], "taking_off_an_atom": {"about": "The energy to take one atom of the surface into the gas, alone or with ligands from within 5 Å. PET-MAD-S ranked up to 12 unlike atoms that have enough within that reach, mostly with only their own and the nearest others, and DFT relaxed what the easiest of those left behind. That had no further search, so each value is an upper bound on its reaction's energy in this cell. A lone atom was taken from a modified site. Bonds and moves are net changes, since a like atom can drop into the hole. Only these products were tried.", "from_this_surface": [{"leaves_as": "Au(g)", "its_unpaired_electrons_in_r²SCAN+rVV10": 1, "energy_eV": {"r²SCAN+rVV10": 5.4, "RPBE": 3.73, "rev-vdW-DF2": 4.9}, "methods_on_the_sign": "they agree", "bonds_cut": {"Au–N": 2, "Au–Au": 4}, "net_bonds_gained_by_the_rest": {"Au–N": 2}, "atoms_tried": 4, "largest_move_of_the_rest_Å": 1.05}], "from_the_starting_surface": [{"leaves_as": "Au(g)", "its_unpaired_electrons_in_r²SCAN+rVV10": 1, "energy_eV": {"r²SCAN+rVV10": 4.23, "RPBE": 2.85, "rev-vdW-DF2": 3.81}, "methods_on_the_sign": "they agree", "bonds_cut": {"Au–Au": 8}, "atoms_tried": 1, "largest_move_of_the_rest_Å": 0.12}]}, "the_modified_layer": {"about": "All in r²SCAN+rVV10, as means over each group. For the surface's own atoms, two numbers are the values before and after the modification. Bonds are judged by distance. A back bond joins two of the starting surface's atoms, other than H and terminal groups, and counts as broken once it's 25% longer or another atom has gone into it. ICOHP (more negative for a stronger covalent bond, and not a bond energy) and the bond order ICOBI come from our DFT code's own, still provisional projection, and compare only between bonds of the same elements. Bader's charges are left out where their basins are in doubt. Löwdin's depend on the projection, and show only trends.", "added_atoms": [{"atoms": "8 N, bonded to 4 Au, with at least one of those over 0.6 Å above it", "height_over_those_Å": 0.1, "Bader_charge_e": -0.87, "Löwdin_charge_e": -1.01, "N–Au": {"length_Å": 2.052, "range_Å": [2.01, 2.17], "ICOHP_eV": -3.45, "ICOBI": 0.45}}, {"atoms": "8 N, bonded to 3 Au", "height_over_those_Å": 0.36, "Bader_charge_e": -0.75, "Löwdin_charge_e": -0.84, "N–Au": {"length_Å": 1.991, "ICOHP_eV": -4.07, "ICOBI": 0.53}}], "lowest_and_highest_added_atom_over_the_starting_top_Å": [-0.38, 2.47], "mean_distance_to_the_nearest_like_added_atom_Å": {"N": 2.78}, "the_surface's_atoms": [{"atoms": "8 Au, bonded to 1 N of the added atoms", "rise_Å": -0.03, "Bader_charge_e": [0.04, 0.18], "change_of_Löwdin_charge_e": 0.16, "back_bonds_an_atom": {"before": 12.0, "kept": 9.5, "broken": 2.5}, "kept_back_bonds": {"to": "Au", "length_Å": [2.897, 2.965], "ICOHP_eV": [-0.65, -0.59], "ICOBI": [0.092, 0.087]}}, {"atoms": "8 Au, bonded to 2 N of the added atoms", "rise_Å": 1.04, "Bader_charge_e": [-0.05, 0.46], "change_of_Löwdin_charge_e": 0.53, "size_of_the_Hirshfeld_moment_μB": [0, 0.07], "back_bonds_an_atom": {"before": 8.0, "kept": 3.5, "broken": 4.5, "new": {"Au": 0.5}}, "kept_back_bonds": {"to": "Au", "length_Å": [2.894, 2.951], "ICOHP_eV": [-0.76, -0.48], "ICOBI": [0.127, 0.068]}}, {"atoms": "8 lifted Au, bonded to 4 N of the added atoms", "rise_Å": 2.0, "Bader_charge_e": [0.0, 0.96], "change_of_Löwdin_charge_e": 1.05, "back_bonds_an_atom": {"before": 10.0, "kept": 3.0, "broken": 7.0}, "kept_back_bonds": {"to": "Au", "length_Å": [2.899, 3.011], "ICOHP_eV": [-0.75, -0.11], "ICOBI": [0.116, 0.023]}}], "broken_back_bonds_in_the_cell": 68, "the_cell's_net_and_summed_absolute_moments_μB": {"after": [0.0, 4.9]}}, "levels_eV": {"work_function_before_and_after": {"r²SCAN+rVV10": [5.12, 5.4], "RPBE": [4.85, 5.3], "rev-vdW-DF2": [5.31, 5.74]}, "its_change": {"r²SCAN+rVV10": 0.28, "RPBE": 0.45, "rev-vdW-DF2": 0.43}}, "other_structures": {"others_that_r²SCAN+rVV10_relaxed_to_within_0.01_to_0.2_eV_a_cell": 1}, "structure": {"about": "Relaxed in r²SCAN+rVV10, in Cartesian Å, and without its 48 deepest atoms.", "cell": [[11.597, 0.0, 0.0], [0.0, 11.597, 0.0], [0.0, 0.0, 28.0]], "added": ["N 4.51 2.90 12.65", "N 4.51 5.80 12.65", "N 4.51 8.70 12.65", "N 4.51 11.60 12.65", "N 1.80 2.90 12.23", "N 1.80 5.80 12.23", "N 1.80 11.60 12.23", "N 1.80 8.70 12.23", "N 7.43 2.90 9.88", "N 7.43 5.80 9.88", "N 7.43 8.70 9.88", "N 7.43 0.00 9.88", "N 10.25 2.90 9.80", "N 10.25 5.80 9.80", "N 10.25 8.70 9.80", "N 10.25 0.00 9.80"], "others": ["Au 3.14 4.35 12.52", "Au 3.14 7.25 12.52", "Au 3.14 10.15 12.52", "Au 3.14 1.45 12.52", "Au 6.04 2.90 11.37", "Au 6.04 5.80 11.37", "Au 6.04 8.70 11.37", "Au 6.04 11.60 11.37", "Au 0.22 2.90 11.06", "Au 0.22 5.80 11.06", "Au 0.22 8.70 11.06", "Au 0.22 11.60 11.06", "Au 8.83 4.35 9.82", "Au 8.83 7.25 9.82", "Au 8.83 10.15 9.82", "Au 8.83 1.45 9.82", "Au 4.20 7.25 9.75", "Au 4.20 10.15 9.75", "Au 4.20 1.45 9.75", "Au 4.20 4.35 9.75", "Au 6.12 0.00 8.14", "Au 6.12 2.90 8.14", "Au 6.12 5.80 8.14", "Au 6.12 8.70 8.14", "Au 11.48 2.90 8.10", "Au 11.48 5.80 8.10", "Au 11.48 8.70 8.10", "Au 11.48 0.00 8.10", "Au 2.70 5.80 8.01", "Au 2.70 8.70 8.01", "Au 2.70 11.60 8.01", "Au 2.70 2.90 8.01"]}, "run_times": ["r²SCAN+rVV10 relaxation of the starting surface in our DFT code, with other functionals' single points (80 atoms): 1,830 s on 16 vCPUs (AMD EPYC).", "r²SCAN+rVV10 relaxations of a gas in our DFT code, with other functionals' single points, 5 runs (1 to 4 atoms): 29 to 352 s each on 8 vCPUs (AMD EPYC, Intel Xeon).", "relaxations with the treatment undone, on the learned potential PET-MAD-S (1.6): 30 s on 32 vCPUs (AMD EPYC 9755).", "r²SCAN+rVV10 relaxations of the surfaces that products leave behind, in our DFT code, with other functionals' single points, 2 runs (79 to 95 atoms): 999 to 9,142 s each on 32 vCPUs (AMD EPYC, Intel Xeon 6975P-C).", "basin hopping on the learned potentials PET-MAD-XS and PET-MAD-S (1.6), 2 runs (96 atoms): 2,437 to 2,671 s each on 16 vCPUs (AMD EPYC).", "random changes to structures, with no calculation: 7 s on 4 vCPUs (AMD EPYC).", "relaxations with a learned potential, and not DFT, 2 runs (96 atoms): 2 to 26 s each on one shared H100.", "r²SCAN+rVV10 relaxations of a coverage's candidates in our DFT code, with other functionals' single points, 2 runs (96 atoms): 6,326 to 9,583 s each on 32 vCPUs (AMD EPYC, Intel Xeon 6975P-C)."]}